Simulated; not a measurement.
{"formula": "SrGaSiH", "space_group": "P3m1", "property": "spin–orbit splittings at the band edges", "method": {"name": "r²SCAN with spin–orbit coupling", "program": "dft", "known_error": "In our tests on 11 semiconductors with no atom heavier than tellurium, r²SCAN's split-off energies were typically 5% under the measured ones (in Carrier and Wei, arXiv:cond-mat/0403409), while its gaps are usually too narrow, and its spin splittings have had only one test against measurement (Sakano et al., arXiv:1205.3005)."}, "notes": ["The bands, and so the gap, were made self-consistent with spin–orbit coupling, with no atom moved.", "Coordinates of k are in the reciprocal axes of the conventional cell."], "values": {"r²SCAN_gap_without_the_coupling_eV": 0.7, "r²SCAN_gap_with_the_coupling_eV": 0.7, "valence_top_at": "near k = (0.01, 0.01, 0.5)", "conduction_bottom_at": "M", "valence_split_off_energy_eV": 0.088, "valence_spin_splitting_meV": 6, "conduction_spin_splitting_meV": 0, "conduction_spin_splitting_coefficient_α_eV_Å": 0.22}, "structure": {"cell": {"a": 4.164, "c": 4.987}, "sites": [["Sr", "1a", 0, 0, 0], ["Ga", "1b", "1/3", "2/3", 0.4499], ["Si", "1c", "2/3", "1/3", 0.5525], ["H", "1b", "1/3", "2/3", 0.1006]], "relaxed_in": "r²SCAN", "starting_structure": "a calculated one from the Materials Project"}, "ground_state": {"method": "r²SCAN", "program": "dft", "energy_above_hull_meV_per_atom": 0, "magnetic_order": "none"}, "notes_on_the_results": {"notes": ["Without the coupling, the valence edge at A has three levels within 167 meV. With it, the second pair of levels there lies 134 meV lower than the first, and the third 205 meV lower. That fits one threefold level which the crystal field has split, with a split-off energy of 88 meV, though the levels' orbitals weren't examined.", "Without the coupling, the conduction edge isn't a threefold level that lies clear of the other bands, so it gets no split-off energy.", "Spins at the valence edge: the band's two branches lie 6.4 meV apart. The edge lies 0.032 Å⁻¹ from A, where time reversal makes them meet, and 6.6 meV higher than the band there. That is more than the splitting, so the edge has been moved by something else, and no linear coefficient describes it. Close to A the band's branches part by 2αk, with α of 0.14 eV Å across [0 0 1] and next to nothing along it, which doesn't count as the edge's.", "Spins at the conduction edge: the band's two branches lie within 1 meV of each other. Near M they part by 2αk, with a linear coefficient α of 0.22 eV Å along [0 1 0] and next to nothing across it. The spins keep mostly to one axis, along [2 1 −1]. Their component along it makes up 100% of their squared length, with each direction of k weighted by its splitting squared. The points that are equivalent to it, or nearly, have other axes, and over them all the share is 33%. Rashba's pattern makes up 52% of the spins' squared length, with the same weights.", "The remaining notes are on the crystal's structure and ground state.", "At its size, the gap in r²SCAN is typically 20 to 40% too narrow, by our tests, and can be under half the real one."]}, "run_times": {"this_property": ["r²SCAN+SOC single point with band energies (4 atoms, 243 k-points, with a search for the band edges over many further k-points): 9 s on 16 vCPUs (AMD EPYC)."]}}